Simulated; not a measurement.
{"formula": "Ba3Ir2Zn", "space_group": "P2_1/c", "property": "electric field gradients and quadrupole couplings", "method": {"name": "r²SCAN", "program": "dft", "known_error": "These runs use's own PAW data, which differ from the ground state's."}, "notes": ["The gradients are for atoms at rest. Vzz is the tensor's principal value of largest size. A coupling is the size of eQVzz/h, for the isotope's tabulated quadrupole moment Q (Stone, IAEA, INDC(NDS)-0833, 2021). A site's number counts its element's sites in the structure's order.", "Spin–orbit coupling is left out, which can move the gradients at and beside Ir. In our tests it moved some heavy elements' by next to nothing, and Bi's in Bi₂Se₃ by over half."], "caution": "Some of these results are doubtful; see the notes after them.", "structure": {"cell": {"a": 6.467, "b": 12.219, "c": 10.033, "beta": 108.18}, "sites": [["Ba", "4e", 0.1801, 0.2289, 0.3433], ["Ba", "4e", 0.2163, 0.5892, 0.9681], ["Ba", "4e", 0.2891, 0.5393, 0.5922], ["Ir", "4e", 0.2099, 0.5161, 0.2625], ["Ir", "4e", 0.3708, 0.1409, 0.6594], ["Zn", "4e", 0.3959, 0.6954, 0.3174]], "relaxed_in": "r²SCAN", "starting_structure": "a calculated one from the Alexandria database"}, "values": {"sites": {"Ba1": {"Vzz_1e21_V_per_m2": 11.3, "asymmetry": 0.42, "isotope": "137Ba", "quadrupole_coupling_size_MHz": 64.7, "highest_NQR_line_MHz": 33.3}, "Ba2": {"Vzz_1e21_V_per_m2": 8.92, "asymmetry": 0.49, "isotope": "137Ba", "quadrupole_coupling_size_MHz": 50.9, "highest_NQR_line_MHz": 26.4}, "Ba3": {"Vzz_1e21_V_per_m2": -5.47, "asymmetry": 0.33, "isotope": "137Ba", "quadrupole_coupling_size_MHz": 31.2, "highest_NQR_line_MHz": 15.9}, "Ir1": {"Vzz_1e21_V_per_m2": 16.3, "asymmetry": 0.77, "Vzz_axis": "at 82° to its shortest bond (to Zn)", "isotope": "191Ir", "quadrupole_coupling_size_MHz": 322, "highest_NQR_line_MHz": 176}, "Ir2": {"Vzz_1e21_V_per_m2": -25.1, "asymmetry": 0.13, "Vzz_axis": "at 13° to its shortest bond (to Zn)", "isotope": "191Ir", "quadrupole_coupling_size_MHz": 495, "highest_NQR_line_MHz": 248}, "Zn": {"Vzz_1e21_V_per_m2": -12.1, "asymmetry": 0.04, "isotope": "67Zn", "quadrupole_coupling_size_MHz": 35.6, "highest_NQR_line_MHz": 10.7}}}, "ground_state": {"method": "r²SCAN", "program": "dft", "energy_above_hull_meV_per_atom": 47, "magnetic_order": "none"}, "notes_on_the_results": {"notes": ["By Löwdin's projections in the DFT code, Ir1's d orbitals hold 8.29 electrons, and dxy + dx²−y² − (dxz + dyz)/2 − dz² is −0.11, with z along the axis of Vzz; Ir2's d orbitals hold 8.27 electrons, and dxy + dx²−y² − (dxz + dyz)/2 − dz² is +0.21, with z along the axis of Vzz. These counts move charge from anions to cations, so they compare only between sites with like neighbours, and to about 0.03 electron. A positive imbalance makes Vzz more positive, but uneven p orbitals, which aren't counted, often outweigh it.", "The gradient at Ir1 and Ir2 is less sure than the known error says.", "At Ba1, Ba2, Ba3 and Zn, a coarser mesh of k-points may change the gradient by up to a quarter, or by 0.04 × 10²¹ V/m² where it is small."]}, "run_times": {"this_property": ["r²SCAN single point with electric field gradients (24 atoms, 264 k-points): 3.5 min on 16 vCPUs (Intel Xeon).", "r²SCAN single point with electric field gradients on a coarser k-mesh as a check (24 atoms, 144 k-points): 48 s on 16 vCPUs (Intel Xeon).", "r²SCAN single point (24 atoms, 144 k-points): 2.8 min on 16 vCPUs (Intel Xeon).", "Together these used 1.9 vCPU-hours."]}}